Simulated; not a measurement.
{"formula": "K2SnBr6", "space_group": "P4/mnc", "property": "band gap", "method": {"name": "HSE06, without phonons or spin–orbit coupling, but for the values that name the coupling", "program": "dft", "known_error": "In our tests on 31 oxides and halides of Zn, Cd, Ga, In, Ge, Sn or Sb, HSE06's gap was nearly always narrower than the measured one, by 0.55 eV on average."}, "notes": ["The change that spin–orbit coupling makes to the gap is from HSE06 made self-consistent with it."], "structure": {"cell": {"a": 7.227, "c": 10.944}, "sites": [["K", "4d", 0, 0.5, 0.25], ["Sn", "2a", 0, 0, 0], ["Br", "4e", 0, 0, 0.2406], ["Br", "8h", 0.1988, 0.3016, 0]], "relaxed_in": "r²SCAN+rVV10", "starting_structure": "a calculated one from the Open Quantum Materials Database"}, "values": {"band_gap_eV": 2.63, "gap_type": "direct", "valence_top_at": "Γ", "conduction_bottom_at": "Γ", "least_direct_gap_eV": 2.63, "band_gap_with_spin_orbit_eV": 2.51, "least_direct_gap_with_spin_orbit_eV": 2.51}, "ground_state": {"method": "r²SCAN+rVV10", "program": "dft", "energy_above_hull_meV_per_atom": 0, "band_gap_eV": 1.96, "band_gap_with_spin_orbit_eV": 1.86, "magnetic_order": "none"}, "run_times": {"this_property": ["HSE06 single point with band energies (18 atoms, 32 k-points, bands at 1 k-point): 39 s on 32 vCPUs (AMD EPYC).", "HSE06 single point (18 atoms, 8 k-points): 11 s on 16 vCPUs (AMD EPYC).", "HSE06+SOC single point (18 atoms, 8 k-points): 61 s on 16 vCPUs (AMD EPYC).", "Together these used 40 vCPU-minutes."]}}